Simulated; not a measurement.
{"formula": "ZrTaMo", "space_group": "Imma", "property": "relaxed structure and formation energy", "method": {"name": "r²SCAN", "program": "dft", "known_error": "On alloys and other crystals with few anions or none in our tests, it missed measured formation enthalpies by 0.05 eV per atom and volumes by 1.5% on average. Its competing phases and elements may have used any of our builds. Put on one zero, their energies agreed within 0.13 meV per atom in nine of ten, but about one magnetic run in fifty ended in another state."}, "notes": ["A learned potential took the relaxation's first steps, and DFT finished it. No distortion of lower symmetry was looked for, except any that an order of spins or orbitals brings, so the crystal may be unstable against one.", "The values with spin–orbit coupling rest on a further run, with no atom moved. All the others leave it out.", "The hull is built from a list of measured and predicted phases of these elements, in the same method. Most of those were relaxed by a learned potential and then loosely by DFT, which in a few left the potential's cell as it was.", "In our tests the cohesive energies of 22 transition metals missed by 0.4 eV per atom on average, and a compound carries its elements' errors in proportion.", "The states at the Fermi level are averaged over about 0.1 eV.", "The formation energy is relative to ω-Zr (lower in r²SCAN than its usual form), bcc Ta and bcc Mo.", "Our list of phases has no other structure of this formula, so none was compared."], "values": {"formation_energy_eV_per_atom": -0.103, "energy_above_hull_meV_per_atom": 30, "cohesive_energy_eV_per_atom": 6.53, "band_gap_eV": 0.0, "states_at_fermi_level_per_eV_per_atom": 0.99, "unenhanced_sommerfeld_coefficient_mJ_per_K2_per_mol_of_atoms": 2.34, "density_g_per_cm3": 10.62, "volume_Å3_per_atom": 19.19, "magnetic_order": "none", "formation_energy_with_spin_orbit_eV_per_atom": -0.107, "band_gap_with_spin_orbit_eV": 0.0, "states_at_fermi_level_with_spin_orbit_per_eV_per_atom": 0.96, "dimensions_of_bonding": 3, "is_polar": false, "nearest_neighbours_Å": {"Mo–Mo": 2.66, "Ta–Mo": 2.73, "Zr–Ta": 3.15}, "neighbours": {"Zr": "6 Ta (4 at 3.15 and 2 at 3.22 Å), 6 Mo (2 at 3.16 and 4 at 3.27 Å) and 4 Zr (2 at 3.29 and 2 at 3.40 Å)", "Ta": "4 Mo at 2.73 Å, 2 Ta at 2.82 Å and 6 Zr (4 at 3.15 and 2 at 3.22 Å) [icosahedron]", "Mo": "2 Mo at 2.66 Å, 4 Ta at 2.73 Å and 6 Zr (2 at 3.16 and 4 at 3.27 Å) [icosahedron]"}, "lowest_mixture_of_other_formulas": [{"formula": "TaMo", "space_group": "Pm-3m", "share_of_atoms": 0.667, "formation_energy_eV_per_atom": -0.199, "structure_is_from": "OQMD"}, {"formula": "Zr", "share_of_atoms": 0.333}], "energy_above_that_mixture_meV_per_atom": 30}, "structure": {"cell": {"a": 5.313, "b": 5.644, "c": 7.679}, "sites": [["Zr", "4e", 0, 0.25, 0.6237], ["Ta", "4a", 0, 0, 0], ["Mo", "4c", 0.25, 0.25, 0.25]], "relaxed_in": "r²SCAN", "before_relaxation": {"source": "a calculated one from the Alexandria database", "space_group": "Imma", "cell": {"a": 5.344, "b": 5.645, "c": 7.702}, "sites": [["Zr", "4e", 0, 0.25, 0.6235], ["Ta", "4a", 0, 0, 0], ["Mo", "4c", 0.25, 0.25, 0.25]]}}, "notes_on_the_results": {"notes": ["The relaxed crystal is itself among the listed phases, one built by analogy with a form of ZrVMo.", "No lower state came from starting with parallel or opposed spins."]}, "run_times": {"relaxation_and_ground_state": ["The learned potential PET-MAD, first guess at the structure, which DFT may not use (6 atoms): 10 s on 4 vCPUs (AMD EPYC).", "r²SCAN single point, 15 runs: from 8 s (6 atoms, 72 k-points, spin-polarised) to 27 s (12 atoms, 150 k-points, spin-polarised, light settings) on 4 vCPUs (AMD EPYC), summing to 3.5 min.", "r²SCAN single point, 3 runs (spin-polarised, light settings): from 14 s (6 atoms, 300 k-points) to 15 s (12 atoms, 192 k-points) on 16 vCPUs (AMD EPYC), summing to 44 s.", "r²SCAN relaxation (6 atoms, 7×7×7 k-mesh, 6 steps): 16 s on 4 vCPUs (AMD EPYC).", "r²SCAN single point with band energies (6 atoms, 384 k-points, bands at 286 k-points): 8 s on 16 vCPUs (AMD EPYC).", "r²SCAN single point with density of states (6 atoms, 180 k-points, 1,440-point k-mesh for the density of states): 12 s on 4 vCPUs (AMD EPYC).", "r²SCAN+SOC single point with density of states (6 atoms, 180 k-points, 1,440-point k-mesh for the density of states): 12 s on 16 vCPUs (AMD EPYC).", "Together these used 34 vCPU-minutes."]}}